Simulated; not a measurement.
{"series": "Co adatoms on Cu(100), with a solute in a quarter of its top layer", "what_changes": "the solute", "about": "These values are gathered from the members' own records, and the series may have further members that aren't given here. A pair of members is compared in the methods that have both. The methods disagree on it if two put it in opposite orders, each by more than any stated margin, and it's otherwise too close to tell if one is within that margin. Signs are counted likewise. A percentage is null where the mean size is within the margin. Agreement between methods doesn't show that they're right.", "quantities": [{"quantity": "barrier for hopping, in the easiest direction, in eV", "methods_and_checks": [{"for": ["none"], "about": "Plane-wave PAW in the DFT code. Sites and paths were searched on a learned potential that was corrected to each member's first method, and were converged in every semilocal one, while any hybrid's values are single points. A barrier for hopping is the highest saddle on the lowest route that was found from the adatom's lowest site to a copy of it, less that site's energy. On flat faces, mostly of metals, r²SCAN+rVV10's barriers have a median error of 26% against 87 measurements, which misses our mark of 20%."}, {"for": ["Mg", "Al", "Si", "Ti", "Cr", "Mn", "Co", "Ni", "Zn", "Ga", "Ge", "Ru", "Pd", "Ag", "In", "Sn", "W", "Ir", "Pt", "Pb", "Bi"], "about": "Plane-wave PAW in the DFT code. Sites and paths were searched on a learned potential that was corrected to each member's first method, and were converged in every semilocal one, while any hybrid's values are single points. A barrier for hopping is the highest saddle on the lowest route that was found from the adatom's lowest site to a copy of it, less that site's energy. On flat faces, mostly of metals, r²SCAN+rVV10's barriers have a median error of 26% against 87 measurements, which misses our mark of 20%. No strained, capped, alloyed or partly covered metal was among them."}], "members": [{"member": "none", "r²SCAN+rVV10": 0.624, "PBEsol": 0.758, "RPBE": 0.573}, {"member": "Mg", "note": "Its own record lists a doubt, and the adatom is only metastable on the surface. A rearranged structure has an adsorption energy of -3.98 eV in r²SCAN+rVV10.", "r²SCAN+rVV10": 0.716, "PBEsol": 0.853, "RPBE": 0.622}, {"member": "Al", "note": "Its own record lists a doubt.", "r²SCAN+rVV10": 0.664, "PBEsol": 0.79, "RPBE": 0.654}, {"member": "Si", "note": "Its own record lists a doubt, and the adatom is only metastable on the surface. A rearranged structure has an adsorption energy of -3.72 eV in r²SCAN+rVV10.", "r²SCAN+rVV10": 0.947, "PBEsol": 1.348, "RPBE": 1.078}, {"member": "Ti", "note": "Its own record lists a doubt, and the adatom is only metastable on the surface.", "PBEsol": 1.231, "RPBE": 0.935}, {"member": "Cr", "note": "Its own record lists a doubt.", "PBEsol": 0.708, "r²SCAN+rVV10": 0.686, "RPBE": 0.597}, {"member": "Mn", "note": "Its own record lists a doubt.", "PBEsol": 0.84, "r²SCAN+rVV10": 0.701, "RPBE": 0.619}, {"member": "Co", "note": "Its own record lists a doubt.", "PBEsol": 1.34, "r²SCAN+rVV10": 0.703, "RPBE": 0.95}, {"member": "Ni", "r²SCAN+rVV10": 0.828, "PBEsol": 1.032, "RPBE": 0.8}, {"member": "Zn", "r²SCAN+rVV10": 0.662, "PBEsol": 0.823, "RPBE": 0.61}, {"member": "Ga", "r²SCAN+rVV10": 0.646, "PBEsol": 0.822, "RPBE": 0.624}, {"member": "Ge", "note": "Its own record lists a doubt, and the adatom is only metastable on the surface. A rearranged structure has an adsorption energy of -3.83 eV in r²SCAN+rVV10.", "r²SCAN+rVV10": 0.696, "PBEsol": 0.946, "RPBE": 0.705}, {"member": "Ru", "note": "Its own record lists a doubt.", "PBEsol": 1.149, "r²SCAN+rVV10": 0.715, "RPBE": 1.005}, {"member": "Pd", "r²SCAN+rVV10": 0.643, "PBEsol": 0.764, "RPBE": 0.568}, {"member": "Ag", "r²SCAN+rVV10": 0.665, "PBEsol": 0.783, "RPBE": 0.596}, {"member": "In", "note": "Its own record lists a doubt, and the adatom is only metastable on the surface. A rearranged structure has an adsorption energy of -3.95 eV in r²SCAN+rVV10.", "r²SCAN+rVV10": 0.565, "PBEsol": 0.667, "RPBE": 0.522}, {"member": "Sn", "note": "Its own record lists a doubt, and the adatom is only metastable on the surface. A rearranged structure has an adsorption energy of -3.85 eV in r²SCAN+rVV10.", "r²SCAN+rVV10": 0.56, "PBEsol": 0.645, "RPBE": 0.524}, {"member": "W", "note": "Its own record lists a doubt, and the adatom is only metastable on the surface. A rearranged structure has an adsorption energy of -5.61 eV in PBEsol. In PBEsol, r²SCAN+rVV10 and RPBE its slab has a lower, reconstructed top layer, from which any adsorption energy counts.", "PBEsol": 0.646, "r²SCAN+rVV10": 0.525, "RPBE": 0.483}, {"member": "Ir", "note": "Its own record lists a doubt, and the adatom is only metastable on the surface. In r²SCAN+rVV10, PBEsol and RPBE its slab has a lower, reconstructed top layer, from which any adsorption energy counts.", "RPBE": 0.419}, {"member": "Pt", "r²SCAN+rVV10": 0.654, "PBEsol": 0.8, "RPBE": 0.677}, {"member": "Pb", "note": "Its own record lists a doubt, and the adatom is only metastable on the surface. A rearranged structure has an adsorption energy of -4.03 eV in r²SCAN+rVV10.", "r²SCAN+rVV10": 0.541, "PBEsol": 0.588, "RPBE": 0.498}, {"member": "Bi", "note": "Its own record lists a doubt, and the adatom is only metastable on the surface. A rearranged structure has an adsorption energy of -4.18 eV in r²SCAN+rVV10.", "r²SCAN+rVV10": 0.446, "PBEsol": 0.531, "RPBE": 0.386}], "agreement": {"margin": 0.02, "all methods": {"on_each_member's_sign": {"agree": 21, "disagree": 0}, "on_each_pair's_order": {"agree": 158, "disagree": 19, "too_close_to_tell": 33}}, "PBEsol against RPBE": {"on_each_member's_sign": {"agree": 21, "disagree": 0}, "on_each_pair's_order": {"agree": 179, "disagree": 12, "too_close_to_tell": 19}, "mean_difference": 0.192, "mean_absolute_difference_as_percent_of_the_mean_size": 28.8, "mean_absolute_difference_in_changes_between_members_as_percent_of_their_mean_size": 39.2}, "r²SCAN+rVV10 against RPBE": {"on_each_member's_sign": {"agree": 20, "disagree": 0}, "on_each_pair's_order": {"agree": 145, "disagree": 9, "too_close_to_tell": 36}, "mean_difference": 0.0048, "mean_absolute_difference_as_percent_of_the_mean_size": 11.4, "mean_absolute_difference_in_changes_between_members_as_percent_of_their_mean_size": 52.9}}}, {"quantity": "barrier for exchange with a surface atom, in eV", "methods_and_checks": [{"for": ["none"], "about": "Plane-wave PAW in the DFT code. Sites and paths were searched on a learned potential that was corrected to each member's first method, and were converged in every semilocal one, while any hybrid's values are single points. In an exchange the adatom takes a surface atom's place, and that atom becomes the adatom. On flat faces, mostly of metals, r²SCAN+rVV10's barriers have a median error of 26% against 87 measurements, which misses our mark of 20%."}, {"for": ["Al", "Si", "Ti", "Cr", "Mn", "Co", "Ni", "Zn", "Ga", "Ge", "Mo", "Ru", "Ir", "Pt", "Pb", "Bi"], "about": "Plane-wave PAW in the DFT code. Sites and paths were searched on a learned potential that was corrected to each member's first method, and were converged in every semilocal one, while any hybrid's values are single points. In an exchange the adatom takes a surface atom's place, and that atom becomes the adatom. On flat faces, mostly of metals, r²SCAN+rVV10's barriers have a median error of 26% against 87 measurements, which misses our mark of 20%. No strained, capped, alloyed or partly covered metal was among them."}], "members": [{"member": "none", "r²SCAN+rVV10": 0.934, "PBEsol": 0.824, "RPBE": 0.712}, {"member": "Al", "note": "Its own record lists a doubt.", "r²SCAN+rVV10": 0.961, "PBEsol": 0.793, "RPBE": 0.765}, {"member": "Si", "note": "Its own record lists a doubt, and the adatom is only metastable on the surface. A rearranged structure has an adsorption energy of -3.72 eV in r²SCAN+rVV10.", "r²SCAN+rVV10": 0.31, "PBEsol": 0.12, "RPBE": 0.045}, {"member": "Ti", "note": "Its own record lists a doubt, and the adatom is only metastable on the surface.", "PBEsol": 0.505, "RPBE": 0.397}, {"member": "Cr", "note": "Its own record lists a doubt.", "PBEsol": 0.859, "r²SCAN+rVV10": 0.902, "RPBE": 0.706}, {"member": "Mn", "note": "Its own record lists a doubt.", "PBEsol": 0.873, "r²SCAN+rVV10": 0.988, "RPBE": 0.718}, {"member": "Co", "note": "Its own record lists a doubt.", "PBEsol": 0.684, "r²SCAN+rVV10": 0.933, "RPBE": 0.588}, {"member": "Ni", "r²SCAN+rVV10": 0.937, "PBEsol": 0.868, "RPBE": 0.744}, {"member": "Zn", "r²SCAN+rVV10": 0.789, "PBEsol": 0.691, "RPBE": 0.606}, {"member": "Ga", "r²SCAN+rVV10": 0.64, "PBEsol": 0.462, "RPBE": 0.423}, {"member": "Ge", "note": "Its own record lists a doubt, and the adatom is only metastable on the surface. A rearranged structure has an adsorption energy of -3.83 eV in r²SCAN+rVV10.", "r²SCAN+rVV10": 0.363, "PBEsol": 0.206, "RPBE": 0.182}, {"member": "Mo", "note": "Its own record lists a doubt, and the adatom is only metastable on the surface. A rearranged structure has an adsorption energy of -5.40 eV in PBEsol. In PBEsol, r²SCAN+rVV10 and RPBE its slab has a lower, reconstructed top layer, from which any adsorption energy counts.", "PBEsol": 0.371, "r²SCAN+rVV10": 0.371, "RPBE": 0.343}, {"member": "Ru", "note": "Its own record lists a doubt.", "RPBE": 0.687}, {"member": "Ir", "note": "Its own record lists a doubt, and the adatom is only metastable on the surface. In r²SCAN+rVV10, PBEsol and RPBE its slab has a lower, reconstructed top layer, from which any adsorption energy counts.", "r²SCAN+rVV10": 0.67, "PBEsol": 0.483, "RPBE": 0.265}, {"member": "Pt", "r²SCAN+rVV10": 0.987, "PBEsol": 0.939, "RPBE": 0.768}, {"member": "Pb", "note": "Its own record lists a doubt, and the adatom is only metastable on the surface. A rearranged structure has an adsorption energy of -4.03 eV in r²SCAN+rVV10.", "r²SCAN+rVV10": 0.297, "PBEsol": 0.266, "RPBE": 0.217}, {"member": "Bi", "note": "Its own record lists a doubt, and the adatom is only metastable on the surface. A rearranged structure has an adsorption energy of -4.18 eV in r²SCAN+rVV10.", "r²SCAN+rVV10": 0.099, "PBEsol": 0.118, "RPBE": 0.074}], "agreement": {"margin": 0.02, "all methods": {"on_each_member's_sign": {"agree": 16, "disagree": 0}, "on_each_pair's_order": {"agree": 97, "disagree": 12, "too_close_to_tell": 11}}, "PBEsol against RPBE": {"on_each_member's_sign": {"agree": 16, "disagree": 0}, "on_each_pair's_order": {"agree": 105, "disagree": 7, "too_close_to_tell": 8}, "mean_difference": 0.0943, "mean_absolute_difference_as_percent_of_the_mean_size": 20.0, "mean_absolute_difference_in_changes_between_members_as_percent_of_their_mean_size": 22.6}, "r²SCAN+rVV10 against RPBE": {"on_each_member's_sign": {"agree": 15, "disagree": 0}, "on_each_pair's_order": {"agree": 87, "disagree": 7, "too_close_to_tell": 11}, "mean_difference": 0.202, "mean_absolute_difference_as_percent_of_the_mean_size": 42.3, "mean_absolute_difference_in_changes_between_members_as_percent_of_their_mean_size": 37.1}}}, {"quantity": "adsorption energy, in eV", "methods_and_checks": ["Plane-wave PAW in the DFT code. Sites and paths were searched on a learned potential that was corrected to each member's first method, and were converged in every semilocal one, while any hybrid's values are single points. An adsorption energy is from the clean slab and the free atom, and is negative where the atom binds. Against 26 measured adsorption energies of metal atoms, nearly all on metals, r²SCAN+rVV10's median error is 26% (0.53 eV; always guessing the measured median gives 15%), and it binds too strongly in 21. That misses our mark of 10%."], "members": [{"member": "none", "r²SCAN+rVV10": -3.412, "PBEsol": -3.704, "RPBE": -2.613}, {"member": "Mg", "note": "Its own record lists a doubt, and the adatom is only metastable on the surface. A rearranged structure has an adsorption energy of -3.98 eV in r²SCAN+rVV10.", "r²SCAN+rVV10": -3.343, "PBEsol": -3.652, "RPBE": -2.65}, {"member": "Al", "note": "Its own record lists a doubt.", "r²SCAN+rVV10": -3.492, "PBEsol": -3.874, "RPBE": -2.829}, {"member": "Si", "note": "Its own record lists a doubt, and the adatom is only metastable on the surface. A rearranged structure has an adsorption energy of -3.72 eV in r²SCAN+rVV10.", "r²SCAN+rVV10": -3.476, "PBEsol": -4.047, "RPBE": -2.919}, {"member": "Ti", "note": "Its own record lists a doubt, and the adatom is only metastable on the surface.", "PBEsol": -4.995, "r²SCAN+rVV10": -3.807, "RPBE": -3.581}, {"member": "Cr", "note": "Its own record lists a doubt.", "PBEsol": -4.044, "r²SCAN+rVV10": -3.487, "RPBE": -2.813}, {"member": "Mn", "note": "Its own record lists a doubt.", "PBEsol": -4.067, "r²SCAN+rVV10": -3.431, "RPBE": -2.839}, {"member": "Co", "note": "Its own record lists a doubt.", "PBEsol": -4.362, "r²SCAN+rVV10": -3.556, "RPBE": -3.04}, {"member": "Ni", "r²SCAN+rVV10": -3.648, "PBEsol": -3.998, "RPBE": -2.869}, {"member": "Zn", "r²SCAN+rVV10": -3.38, "PBEsol": -3.691, "RPBE": -2.613}, {"member": "Ga", "r²SCAN+rVV10": -3.398, "PBEsol": -3.759, "RPBE": -2.687}, {"member": "Ge", "note": "Its own record lists a doubt, and the adatom is only metastable on the surface. A rearranged structure has an adsorption energy of -3.83 eV in r²SCAN+rVV10.", "r²SCAN+rVV10": -3.243, "PBEsol": -3.672, "RPBE": -2.563}, {"member": "Zr", "note": "Its own record lists a doubt, and the adatom is only metastable on the surface. A rearranged structure has an adsorption energy of -4.88 eV in r²SCAN+rVV10. In r²SCAN+rVV10, PBEsol and RPBE its slab has a lower, reconstructed top layer, from which any adsorption energy counts.", "r²SCAN+rVV10": -3.851, "PBEsol": -4.64, "RPBE": -3.395}, {"member": "Mo", "note": "Its own record lists a doubt, and the adatom is only metastable on the surface. A rearranged structure has an adsorption energy of -5.40 eV in PBEsol. In PBEsol, r²SCAN+rVV10 and RPBE its slab has a lower, reconstructed top layer, from which any adsorption energy counts.", "PBEsol": -4.959, "r²SCAN+rVV10": -3.908, "RPBE": -3.569}, {"member": "Ru", "note": "Its own record lists a doubt.", "PBEsol": -4.521, "r²SCAN+rVV10": -3.829, "RPBE": -3.345}, {"member": "Pd", "r²SCAN+rVV10": -3.432, "PBEsol": -3.718, "RPBE": -2.637}, {"member": "Ag", "r²SCAN+rVV10": -3.25, "PBEsol": -3.515, "RPBE": -2.447}, {"member": "In", "note": "Its own record lists a doubt, and the adatom is only metastable on the surface. A rearranged structure has an adsorption energy of -3.95 eV in r²SCAN+rVV10.", "r²SCAN+rVV10": -3.233, "PBEsol": -3.542, "RPBE": -2.504}, {"member": "Sn", "note": "Its own record lists a doubt, and the adatom is only metastable on the surface. A rearranged structure has an adsorption energy of -3.85 eV in r²SCAN+rVV10.", "r²SCAN+rVV10": -3.158, "PBEsol": -3.49, "RPBE": -2.416}, {"member": "Sb", "note": "Its own record lists a doubt, and the adatom is only metastable on the surface. A rearranged structure has an adsorption energy of -4.14 eV in r²SCAN+rVV10.", "r²SCAN+rVV10": -2.93, "PBEsol": -3.326, "RPBE": -2.252}, {"member": "Ta", "note": "Its own record lists a doubt, and the adatom is only metastable on the surface. A rearranged structure has an adsorption energy of -4.67 eV in r²SCAN+rVV10. In r²SCAN+rVV10, PBEsol and RPBE its slab has a lower, reconstructed top layer, from which any adsorption energy counts.", "r²SCAN+rVV10": -4.208, "PBEsol": -5.072, "RPBE": -3.816}, {"member": "W", "note": "Its own record lists a doubt, and the adatom is only metastable on the surface. A rearranged structure has an adsorption energy of -5.61 eV in PBEsol. In PBEsol, r²SCAN+rVV10 and RPBE its slab has a lower, reconstructed top layer, from which any adsorption energy counts.", "PBEsol": -5.205, "r²SCAN+rVV10": -4.248, "RPBE": -3.887}, {"member": "Ir", "note": "Its own record lists a doubt, and the adatom is only metastable on the surface. In r²SCAN+rVV10, PBEsol and RPBE its slab has a lower, reconstructed top layer, from which any adsorption energy counts.", "r²SCAN+rVV10": -3.931, "PBEsol": -4.358, "RPBE": -3.216}, {"member": "Pt", "r²SCAN+rVV10": -3.611, "PBEsol": -3.92, "RPBE": -2.819}, {"member": "Au", "r²SCAN+rVV10": -3.318, "PBEsol": -3.605, "RPBE": -2.517}, {"member": "Pb", "note": "Its own record lists a doubt, and the adatom is only metastable on the surface. A rearranged structure has an adsorption energy of -4.03 eV in r²SCAN+rVV10.", "r²SCAN+rVV10": -3.058, "PBEsol": -3.406, "RPBE": -2.338}, {"member": "Bi", "note": "Its own record lists a doubt, and the adatom is only metastable on the surface. A rearranged structure has an adsorption energy of -4.18 eV in r²SCAN+rVV10.", "r²SCAN+rVV10": -2.913, "PBEsol": -3.259, "RPBE": -2.221}], "agreement": {"margin": 0.02, "all methods": {"on_each_member's_sign": {"agree": 27, "disagree": 0}, "on_each_pair's_order": {"agree": 310, "disagree": 21, "too_close_to_tell": 20}}, "PBEsol against r²SCAN+rVV10": {"on_each_member's_sign": {"agree": 27, "disagree": 0}, "on_each_pair's_order": {"agree": 315, "disagree": 19, "too_close_to_tell": 17}, "mean_difference": -0.513, "mean_absolute_difference_as_percent_of_the_mean_size": 14.6, "mean_absolute_difference_in_changes_between_members_as_percent_of_their_mean_size": 72.6}, "RPBE against r²SCAN+rVV10": {"on_each_member's_sign": {"agree": 27, "disagree": 0}, "on_each_pair's_order": {"agree": 316, "disagree": 15, "too_close_to_tell": 20}, "mean_difference": 0.635, "mean_absolute_difference_as_percent_of_the_mean_size": 18.1, "mean_absolute_difference_in_changes_between_members_as_percent_of_their_mean_size": 45.7}}}]}